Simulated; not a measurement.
{"formula": "Gd3AuO6", "space_group": "P-1", "property": "a calculation that gave no result", "of": {"calculation": "magnetocrystalline anisotropy", "settings": {"functional": "r2SCAN", "self-consistent": true}}, "method": {"name": "magnetocrystalline anisotropy, for the crystal as relaxed in r²SCAN", "program": "dft"}, "notes": ["The remaining notes are on the crystal's structure and ground state.", "The gap in r²SCAN is typically 20 to 30% too narrow, by our tests.", "r²SCAN can choose the wrong magnetic order, or give one to a crystal that really has none."], "structure": {"cell": {"a": 3.665, "b": 5.588, "c": 7.062, "alpha": 90.45, "beta": 102.84, "gamma": 91.15}, "sites": [["Gd", "1a", 0, 0, 0], ["Gd", "2i", 0.3898, 0.4708, 0.7346], ["Au", "1b", 0, 0, 0.5], ["O", "2i", 0.1277, 0.7955, 0.2918], ["O", "2i", 0.1587, 0.3059, 0.3876], ["O", "2i", 0.4811, 0.7438, 0.9759]], "relaxed_in": "r²SCAN", "starting_structure": "a measured one from the Crystallography Open Database"}, "ground_state": {"method": "r²SCAN", "program": "dft", "energy_above_hull_meV_per_atom": 0, "magnetic_order": "antiferromagnetic"}, "notes_on_the_results": {"notes": ["The anisotropy is not settled, since the spins' response to spin–orbit coupling comes out unstable. An unstable response may be the method's fault, or the calculated collinear order may be no minimum."]}, "run_times": {"this_calculation": ["r²SCAN single point with force-theorem magnetic anisotropy, stopped by an error, 3 runs (20 atoms, 36 k-points, spin-polarised): 38 to 62 s each on 16 vCPUs (AMD EPYC), summing to 2.5 min."]}}